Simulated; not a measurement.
{"formula": "Au(AsF6)2", "space_group": "P-1", "property": "lattice thermal conductivity", "of": {"temperature_K": 300}, "method": {"name": "the phonons' Boltzmann equation with three-phonon, four-phonon and isotope scattering but none by spins, and wave-like tunnelling between branches, on forces from r²SCAN+rVV10", "program": "The DFT code, phono3py 4.13 and FourPhonon 1.3, with our own scripts for the force constants", "known_error": "Our test against measurement left out runs that failed such a check."}, "notes": ["The crystal is taken as perfectly ordered, and any mixing of its elements on one kind of site, as in a solid solution, would usually lower the conductivity, and greatly if their masses differ widely.", "The forces are those of the antiferromagnetic state that was calculated, at 0 K. Heat that the spins carry is left out, and so is their scattering of phonons. That scattering would lower the lattice's part, above all where the spins are disordered. In our test at 300 K, MnF₂, MnO and MnTe, and NiO and Fe₂O₃ with a U, came out at 0.7 to 1.4 times their measured conductivities, but Cr₂O₃ at 3.4 times.", "An element's sites are numbered in the order in which the structure lists them.", "Wavevectors q are in the reciprocal axes of the conventional cell.", "The values leave out spin–orbit coupling.", "The remaining notes are on the crystal's structure and ground state.", "Without a U, the gap in r²SCAN+rVV10 of a compound with moments on an open d shell can be several times too narrow.", "With spin–orbit coupling a gap in r²SCAN+rVV10 is usually too narrow, so it needn't be nearer the real one than the gap without.", "r²SCAN+rVV10 can choose the wrong magnetic order, or give one to a crystal that really has none."], "caution": "Some of these results are doubtful; see the notes after them.", "structure": {"cell": {"a": 5.063, "b": 5.093, "c": 8.303, "alpha": 76.29, "beta": 88.09, "gamma": 69.66}, "sites": [["Au", "1a", 0, 0, 0], ["As", "2i", 0.2457, 0.5325, 0.7307], ["F", "2i", 0.103, 0.2685, 0.2621], ["F", "2i", 0.1764, 0.2999, 0.6371], ["F", "2i", 0.2129, 0.2997, 0.9349], ["F", "2i", 0.2948, 0.7603, 0.5586], ["F", "2i", 0.3173, 0.744, 0.8645], ["F", "2i", 0.4003, 0.6683, 0.2375]], "relaxed_in": "r²SCAN+rVV10", "starting_structure": "a guess, made by putting other elements into another crystal's structure, and relaxing or resizing it with learned potentials"}, "values": {"conductivity_W_per_m_K": null}, "ground_state": {"method": "r²SCAN+rVV10", "program": "dft", "energy_above_hull_meV_per_atom": 0, "magnetic_order": "antiferromagnetic"}, "notes_on_the_results": {"notes": ["The conductivity isn't settled, since much of the heat would pass by tunnelling between modes, which this method overestimates in a crystal of weakly bound layers, chains or molecules.", "The solution itself came to 0.69 W/(m K), as a mean over directions. That and the figures below may be far off, and count as no values. The force constants were fitted to the forces in 70 randomly displaced supercells, with Born charges found by perturbation theory with PBEsol+U, on the crystal as relaxed in that, with a U of 2.5 eV on Au.", "By direction, the solution came to 0.56 W/(m K) along a, 1.01 along b and 0.57 along c, and its principal values are 0.43, 0.63 and 1.01. The lowest lies 43° from the normal to b and c. The lowest isn't settled, since much of it is tunnelling between modes, which this method overestimates across weakly bound layers or chains. The middle principal value, 0.63, may be too high, since 51% of it is tunnelling between modes, which this method overestimates across weakly bound chains or molecules.", "The heat capacity is 2.50 MJ/(m³ K). In displacements as large as classical thermal motion's, the cubic forces are 15% of the harmonic ones. The strongest bonds set that figure, which says little of a loosely held atom. Over all the modes, most of which carry little heat, the phonons' widths are on average 7.8% of their frequencies, and would be 3.4% without four-phonon scattering. Four-phonon collisions make 30% of the scattering of those that carry the heat.", "Half of the heat is carried by phonons below 35 cm⁻¹, and nine tenths below 372, in a spectrum that reaches 780 and whose widest gap runs from 540 to 640. Half is carried by free paths of over 2.9 nm, in modes that hold 1.8% of the heat capacity. Half is carried by phonons that are faster than 1.4 km/s, and half by those that live longer than 2.0 ps. These medians follow whichever modes still carry the heat, so more scattering can raise them.", "By frequency, in steps of 50 cm⁻¹ from zero, the shares of the heat are 64, 8, 3, 4, 2, 2, 5, 4, 2 and 4%, with 3% above 500. By branch, counted from the lowest at each wavevector, the first 6 carry 19, 22, 24, 2, 1 and 1%, and the other 39 together 31%.", "These are the 8 modes with the largest shares of the heat on this mesh of 567 wavevectors, each with its number of equivalent wavevectors, its frequency, speed and lifetime, and their joint share: branch 3 at q = (0, 1/9, 0), ×2, 23 cm⁻¹, 2.9 km/s, 11 ps, 3.3%; branch 3 at q = (0, 0, 1/7), ×2, 16 cm⁻¹, 2.7 km/s, 13 ps, 2.5%; branch 3 at q = (0, 1/9, 1/7), ×2, 27 cm⁻¹, 2.8 km/s, 7.0 ps, 1.7%; branch 1 at q = (0, 1/9, 0), ×2, 11 cm⁻¹, 1.7 km/s, 13 ps, 1.4%; branch 3 at q = (1/9, 1/9, 0), ×2, 23 cm⁻¹, 2.6 km/s, 5.7 ps, 1.4%; branch 2 at q = (0, 1/9, 0), ×2, 12 cm⁻¹, 1.7 km/s, 13 ps, 1.3%; branch 2 at q = (1/9, 0, 0), ×2, 12 cm⁻¹, 2.3 km/s, 6.9 ps, 1.3%; branch 2 at q = (0, 1/9, 1/7), ×2, 16 cm⁻¹, 1.8 km/s, 9.8 ps, 1.0%. The modes nearest Γ also stand for the longer waves that the mesh misses, so their shares, and those of the lowest frequencies, depend on the mesh. The four-phonon rates are sampled at random, so the lifetime and share of a mode that is scattered mostly that way can be far off.", "It would be 38% higher without four-phonon scattering, the same with one isotope of each element, and the same by relaxation times. Tunnelling between modes gives 40% of it, or 0.28 W/(m K), which is left out of the shares of the heat above. Our own correction for the longest sound waves, which phono3py's mesh samples poorly, gives 7% of the conductivity. In grains of 100 nm, whose walls scatter every phonon, it is 0.66 W/(m K), or 96% as much. That includes 0.28 W/(m K) of tunnelling, which was calculated again with the walls' scattering added to the modes' widths. Of the heat in those grains, tunnelling aside, half is carried below 38 cm⁻¹ and nine tenths below 386, and the lowest three branches carry 63%. Tunnelling isn't calculated again for the mean values without four-phonon scattering and with one isotope of each element, but is held at 0.28 W/(m K).", "By the fitted force constants, the lowest optical mode at Γ is 62 cm⁻¹, with 67% of its kinetic energy on F (19% on F4 and 17% on F1) and 33% on As; and the lowest mode of the waves that double the cell, at q = (0, 0, 1/2), is 14 cm⁻¹, moving the atoms mostly along b, with 39% of its kinetic energy on Au, 37% on F and 24% on As. Under 40 cm⁻¹ the fit can be off by tens of cm⁻¹, and can hide a weak instability. A mode can be low because its atoms are heavy, so these shares needn't show which atom is held most loosely.", "At 300 K its phonons are strongly damped. Heat then also shifts their frequencies, which is left out, and can change the value by a third or more.", "In its harmonic spectrum, by frozen waves, a mode at Γ or on the zone's boundary is too soft, beside the calculation's noise, to be sure of its frequency or that it's real.", "The remaining notes are on the crystal's structure and ground state.", "The ground state's band edges weren't searched for again with spin–orbit coupling, so its gap with that may be too wide."]}, "run_times": {"this_property": ["Drawing of randomly displaced supercells: 3 s on 4 vCPUs (AMD EPYC).", "r²SCAN+rVV10 single point, 74 runs (spin-polarised): from 21 s (90 atoms, 6 k-points) to 2.9 min (150 atoms, 12 k-points) on 16 vCPUs (AMD EPYC), summing to 76 min.", "PBEsol+U single point, 2 runs (30 atoms, 24 k-points, spin-polarised): 9 to 12 s each on 16 vCPUs (AMD EPYC).", "PBEsol+U search for the lowest filling of the orbitals (30 atoms, 8 k-points, spin-polarised, light settings): 16 s on 4 vCPUs (AMD EPYC).", "PBEsol+U relaxation, 3 runs (30 atoms, spin-polarised): from 14 s (24 k-points, 2 steps) to 41 s (24 k-points, 14 steps) on 16 vCPUs (AMD EPYC), summing to 85 s.", "PBEsol+U single point with band energies, 2 runs (30 atoms, 90 k-points, spin-polarised): 32 s (bands at 35 k-points) and 42 s (bands at 69 k-points) on 16 vCPUs (AMD EPYC).", "PBEsol+U DFPT permittivity and Born charges with their ground state (30 atoms, 36 k-points, further k-points of its own for the field's response, spin-polarised): 2.6 min on 16 vCPUs (AMD EPYC).", "phono3py and FourPhonon, phonon Boltzmann transport with three-phonon scattering and randomly sampled four-phonon processes, after a fit of force constants to given forces (15 atoms, 567 three-phonon q-points): 12 min on 16 vCPUs (AMD EPYC).", "Together these used 25 vCPU-hours."]}}